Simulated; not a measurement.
{"formula": "HgCdBr4", "space_group": "P-4m2", "property": "relaxed structure and formation energy", "method": {"name": "r²SCAN+rVV10", "program": "dft", "known_error": "On layered crystals in our tests, it missed measured formation enthalpies by 0.08 eV per atom and volumes by 1.9% on average. Its competing phases and elements may have used any of our builds. Put on one zero, their energies agreed within 0.13 meV per atom in nine of ten, but about one magnetic run in fifty ended in another state."}, "notes": ["A learned potential took the relaxation's first steps, and DFT finished it. No distortion of lower symmetry was looked for, except any that an order of spins or orbitals brings, so the crystal may be unstable against one.", "The values with spin–orbit coupling rest on a further run, with no atom moved. All the others leave it out.", "The hull is built from a list of measured and predicted phases of these elements, in the same method. Most of those were relaxed by a learned potential and then loosely by DFT, which in a few left the potential's cell as it was.", "A label such as Br1 counts that element's sites, in the structure's order.", "The formation energy is relative to solid Hg, hcp Cd and solid Br₂.", "Our list of phases has no other structure of this formula, so none was compared.", "The gap of a halide in r²SCAN+rVV10 is typically 25 to 35% too narrow, by our tests.", "With spin–orbit coupling a gap in r²SCAN+rVV10 is usually too narrow, so it needn't be nearer the real one than the gap without."], "structure": {"cell": {"a": 4.162, "c": 11.249}, "sites": [["Hg", "1a", 0, 0, 0], ["Cd", "1c", 0.5, 0.5, 0.5], ["Br", "2g", 0, 0.5, 0.1449], ["Br", "2g", 0, 0.5, 0.6406]], "relaxed_in": "r²SCAN+rVV10", "before_relaxation": {"source": "a calculated one from the Open Quantum Materials Database", "space_group": "P-4m2", "cell": {"a": 4.243, "c": 12.344}, "sites": [["Hg", "1a", 0, 0, 0], ["Cd", "1c", 0.5, 0.5, 0.5], ["Br", "2g", 0, 0.5, 0.1324], ["Br", "2g", 0, 0.5, 0.6292]]}}, "values": {"formation_energy_eV_per_atom": -0.729, "energy_above_hull_meV_per_atom": 66, "cohesive_energy_eV_per_atom": 2.06, "band_gap_eV": 2.11, "gap_is_direct": true, "least_direct_gap_eV": 2.11, "density_g_per_cm3": 5.39, "volume_Å3_per_atom": 32.47, "magnetic_order": "none", "formation_energy_with_spin_orbit_eV_per_atom": -0.727, "band_gap_with_spin_orbit_eV": 1.98, "least_direct_gap_with_spin_orbit_eV": 1.98, "dimensions_of_bonding": 2, "is_polar": false, "nearest_neighbours_Å": {"Cd–Br": 2.61, "Hg–Br": 2.64}, "neighbours": {"Hg": "4 Br at 2.64 Å [HgBr₄ tetrahedron, angles 104 to 112°]", "Cd": "4 Br at 2.61 Å [CdBr₄ tetrahedron]", "Br1": "2 Hg at 2.64 Å (104° apart)", "Br2": "2 Cd at 2.61 Å (106° apart)"}, "lowest_mixture_of_other_formulas": [{"formula": "CdBr2", "space_group": "P6_3mc", "share_of_atoms": 0.5, "formation_energy_eV_per_atom": -1.048, "structure_is_from": "the Materials Project"}, {"formula": "HgBr2", "space_group": "Cmc2_1", "share_of_atoms": 0.5, "formation_energy_eV_per_atom": -0.542, "structure_is_from": "the Materials Project"}], "energy_above_that_mixture_meV_per_atom": 66}, "notes_on_the_results": {"notes": ["Through its 4 Br, Hg shares corners with 4 Hg (Hg–Br–Hg 104°). Through its 4 Br, Cd shares corners with 4 Cd (Cd–Br–Cd 106°).", "The strongest bonds, judged by their lengths, form layers, and the shortest contact between those is Br–Br at 3.81 Å.", "No moments survive from a start with parallel spins.", "The band gap is direct, at Γ."]}, "run_times": {"relaxation_and_ground_state": ["The learned potential PET-MAD, first guess at the structure, which DFT may not use (6 atoms): 12 s on 4 vCPUs (Intel Xeon).", "r²SCAN+rVV10 single point, 2 runs (6 atoms): 8 s (32 k-points) and 12 s (50 k-points, spin-polarised) on 4 vCPUs (Intel Xeon).", "r²SCAN+rVV10 relaxation, 2 runs (6 atoms): 19 s (196 k-points, 2 steps) and 20 s (50 k-points, 7 steps) on 4 vCPUs (Intel Xeon).", "r²SCAN+rVV10 single point with band energies, 2 runs (6 atoms, 50 k-points): 9 s (bands at 3 k-points) and 12 s (bands at 40 k-points) on 4 vCPUs (Intel Xeon).", "r²SCAN+rVV10+SOC single point with band energies (6 atoms, 32 k-points, bands at 10 k-points): 20 s on 4 vCPUs (Intel Xeon).", "r²SCAN+rVV10+SOC single point with band energies (6 atoms, 32 k-points, with a search for the band edges over many further k-points): 5 s on 16 vCPUs (Intel Xeon).", "Together these used 8.8 vCPU-minutes."]}}